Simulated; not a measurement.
{"formula": "TlUTe2Br", "space_group": "P2_1/m", "property": "refractive index and optical absorption", "method": {"name": "r²SCAN+rVV10 by independent particles, moved to HSE06's gap, without excitons, local fields, phonons or spin–orbit coupling", "program": "dft", "known_error": "In our test on PbTe, whose gap spin–orbit coupling nearly closes, this method falsely made it a solar cell of 28% efficiency."}, "notes": ["Spin–orbit coupling, which is left out, splits a partly filled f shell, and may change the gap and this spectrum markedly.", "The onsets share the error of HSE06's gap. We have no test on such magnets, and in our tests on four magnetic dioxides of actinides HSE06 missed the measured gap by 0.3 eV on average.", "Coordinates of k are in the reciprocal axes of the conventional cell.", "The remaining notes are on the crystal's structure and ground state.", "A partly filled 5f shell has several states in r²SCAN, and a calculation can end in one that is up to 0.1 eV per atom above the lowest, with another gap and another ranking of the magnetic orders.", "The ground state's moments on uranium are the spins alone, without the orbital moments that spin–orbit coupling brings. The real moments on uranium, and their order, may be quite different, or they may vanish.", "r²SCAN puts the filled 5f levels of uranium too high and the empty ones too low, so the real gap may be much wider than r²SCAN's.", "With spin–orbit coupling a gap in r²SCAN+rVV10 is usually too narrow, so it needn't be nearer the real one than the gap without.", "r²SCAN+rVV10 can choose the wrong magnetic order, or give one to a crystal that really has none."], "caution": "Some of these results are doubtful; see the notes after them.", "values": {"refractive_index_at_long_wavelengths": 2.69, "electronic_permittivity": 7.26, "refractive_index_at_589_nm": 3.04, "refractive_index_at_589_nm_by_polarisation": {"at 26° from a": 2.71, "at 10° from c": 2.96, "along b": 3.42}, "birefringence_at_long_wavelengths": 0.357, "birefringence_at_589_nm": 0.705, "abbe_number": null, "onset_of_direct_absorption_at_1_per_μm_eV": 1.77, "onset_above_band_gap_eV": 0.34, "onset_of_direct_absorption_at_10_per_μm_eV": 1.97, "direct_absorption_at_589_nm_per_μm": 13, "efficiency_of_an_ideal_solar_cell_0.5_μm_thick_by_direct_absorption_percent": 23.7}, "structure": {"cell": {"a": 9.345, "b": 4.413, "c": 9.375, "beta": 106.18}, "sites": [["Tl", "2e", 0.2451, 0.25, 0.1852], ["U", "2e", 0.1672, 0.25, 0.6828], ["Te", "2e", 0.8231, 0.25, 0.5486], ["Te", "2e", 0.8719, 0.25, 0.1104], ["Br", "2e", 0.4684, 0.25, 0.7979]], "relaxed_in": "r²SCAN+rVV10", "starting_structure": "a calculated one from the Alexandria database"}, "ground_state": {"method": "r²SCAN+rVV10", "program": "dft", "energy_above_hull_meV_per_atom": 75, "magnetic_order": "ferromagnetic", "kind_of_order_is_decided_in_this_method": false}, "notes_on_the_results": {"notes": ["Spin–orbit coupling takes much of r²SCAN+rVV10's gap, so this spectrum, which lacks it, may be far from the real one.", "Every transition is moved up by 1.19 eV, which makes the least direct gap 1.44 eV, as in HSE06. That is also its band gap, to within 0.02 eV.", "The transition across r²SCAN+rVV10's least direct gap, at the zone-boundary point k = (0, 0, 0.5), is forbidden or nearly so: its Kane energy 2|p|²/m is under 0.01 eV. The first transition at that point whose mean Kane energy is 1 eV or more lies 2.57 eV higher.", "Direct absorption that is under 1 per μm, but can still matter in a thick piece, begins at the least direct gap of 1.44 eV.", "Some polarisation reaches 1 per μm at 1.66 eV, and at 1.80 eV all of them do, a spread of 0.14 eV. The first polarisation lies at 23° from c and the last at 3° from a, 48° apart.", "Up to 8 eV, the mean ε₂, smoothed by 0.1 eV, has peaks of 3.7 at 2.2 eV and 10 at 5.7 eV.", "Light of 589 nm lies above the direct gap, so the index there is the real part of a complex one, which we haven't tested and which can change fast with the wavelength. The mean index doesn't rise from 656 nm to 486, where it is 3.19 and 2.93, so it has no Abbe number.", "Sunlight (AM1.5G) offers 31.9 mA/cm² above the band gap of 1.42 eV, of which a film 500 nm thick on a mirror, with no reflection at its front, absorbs 23.0. With only the radiative loss of a perfect absorber with that gap, a film's efficiency would be 23.7%. That is as uncertain as the absorption near the edge.", "The shift exceeds the gap that it corrects, so the strength of the absorption near the edge is uncertain. Where that absorption is strong, the index is uncertain too, even at long wavelengths. In a magnet one shift for all transitions is crude, and those within an ion's own shell, which colour many such crystals, are missing. Its magnetic order, with its orbitals, has less symmetry than the given structure, and so adds to any difference between polarisations. Domains, or warmth, would average that part out. With Tl and uranium, spin–orbit coupling could lower the edge by anything from almost nothing to about 1.2 eV, and no value from this spectrum is corrected for that. If p, d or f levels of Tl, uranium and Te form a band edge, spin–orbit coupling mixes them, which can brighten a weak or forbidden transition, though not one that parity forbids, and can shrink the spread between polarisations. r²SCAN+rVV10 misplaces the f levels of uranium, so the transitions from or to them are unreliable.", "The remaining notes are on the crystal's structure and ground state.", "The crystal's relaxation moved far from the starting structure.", "The magnetic order is undecided, since no other order was obtained on this structure.", "A distortion to a lower symmetry shifts atoms by up to 0.02 Å, which is averaged out in the structure that is given."]}, "run_times": {"this_property": ["HSE06 single point with band energies, 2 runs (10 atoms, 30 k-points, bands at 6 k-points, spin-polarised): 26 to 31 min each on 16 vCPUs (Intel Xeon).", "PBEsol+U single point, 2 runs (10 atoms, 8 k-points, spin-polarised): 14 to 58 s each on 4 vCPUs (AMD EPYC).", "PBEsol+U search for the lowest filling of the orbitals (10 atoms, 8 k-points, spin-polarised, light settings): 1.8 min on 4 vCPUs (AMD EPYC).", "r²SCAN+rVV10 single point with independent-particle optics (10 atoms, 252 k-points, 87 empty bands, k·p interpolation between the k-points, spin-polarised): 31 min on 32 vCPUs (Intel Xeon).", "r²SCAN+rVV10 single point with independent-particle optics (10 atoms, 252 k-points, 1 k-point for the optics, 39 empty bands, spin-polarised): 16 min on 16 vCPUs (Intel Xeon).", "Together these used 36 vCPU-hours."]}}